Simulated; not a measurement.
{"formula": "Nb4AlC3", "space_group": "P6_3/mmc", "property": "phonon spectrum", "method": {"name": "harmonic phonons by finite displacements in r²SCAN", "program": "The DFT code for the forces and phonopy 4.13 for the interpolation, with our own scripts for the force constants and sums", "known_error": "In our tests on crystals that r²SCAN makes metals without moments, the entropy at 298 K was typically 2% from the measured one and at worst 13% too low (13 crystals), the highest optical frequency at Γ, without any longitudinal shift, typically 4% and at worst 14% (14), and the zone's boundary wasn't tested."}, "notes": ["The force constants are from frozen waves at 8 distinct wavevectors, on a superlattice that is at least 12 Å across. The softest waves were calculated again with more k-points.", "The electrons are smeared by 0.15 eV, which weakens any anomaly that comes from the Fermi surface.", "The sums over the modes are given whether or not the crystal survives to each temperature, and leave out anharmonicity, thermal expansion and the electrons' part.", "The k-points can move a metal's low modes far: in our tests a denser mesh raised one by half in one metal, and made a large imaginary one real in another.", "An instability that the Fermi surface causes between the calculated wavevectors could be missed, as could a weak one to a uniform strain.", "The Debye temperature is that of a Debye spectrum with the same mean frequency, and can lie far from the usual one, which rests on the sound waves.", "The dispersion's lines are in the reciprocal axes of the conventional cell, and run from Γ up to the wave that doubles the primitive cell. A point with * is interpolated, which is least sure for the lowest branches, and can make a real mode imaginary."], "structure": {"cell": {"a": 3.142, "c": 24.278}, "sites": [["Nb", "4e", 0, 0, 0.157], ["Nb", "4f", "1/3", "2/3", 0.0552], ["Al", "2c", "1/3", "2/3", 0.25], ["C", "2a", 0, 0, 0], ["C", "4f", "1/3", "2/3", 0.6083]], "relaxed_in": "r²SCAN", "starting_structure": "a calculated one from the Materials Project"}, "values": {"has_imaginary_modes": false, "highest_frequency_cm-1": 666, "optical_frequencies_at_gamma_cm-1": [53, 53, 78, 84, 84, 109, 109, 131, 148, 148, 160, 160, 168, 168, 173, 175, 175, 182, 182, 184, 184, 237, 258, 280, 296, 339, 346, 513, 513, 514, 514, 590, 590, 606, 606, 608, 608, 612, 612, 615, 615, 626, 628, 660, 663], "frequencies_at_zone_boundary_cm-1": {"A": [33, 33, 33, 33, 48, 48, 98, 98, 98, 98, 154, 154, 154, 154, 155, 155, 173, 173, 173, 173, 184, 184, 184, 184, 248, 248, 289, 289, 342, 342, 514, 514, 514, 514, 590, 590, 607, 607, 607, 607, 615, 615, 615, 615, 628, 628, 663, 663], "M": [148, 148, 159, 164, 170, 173, 180, 181, 185, 194, 199, 200, 204, 204, 205, 207, 218, 224, 248, 248, 250, 251, 266, 267, 270, 273, 277, 282, 328, 328, 536, 537, 579, 580, 586, 587, 602, 602, 610, 610, 614, 616, 616, 618, 637, 638, 664, 666], "L": [148, 148, 161, 161, 175, 175, 176, 176, 191, 191, 200, 200, 204, 204, 205, 205, 221, 221, 247, 247, 251, 251, 267, 267, 271, 271, 281, 281, 328, 328, 537, 537, 579, 579, 586, 586, 602, 602, 610, 610, 615, 615, 617, 617, 638, 638, 665, 665]}, "dispersion_cm-1": {"(ζ, 0, 0)": {"ζ = 0": [0, 0, 0, 53, 53, 78, 84, 84, 109, 109, 131, 148, 148, 160, 160, 168, 168, 173, 175, 175, 182, 182, 184, 184, 237, 258, 280, 296, 339, 346, 513, 513, 514, 514, 590, 590, 606, 606, 608, 608, 612, 612, 615, 615, 626, 628, 660, 663], "ζ = 1/4": [117, 127, 132, 135, 139, 142, 149, 158, 163, 170, 178, 186, 189, 191, 193, 195, 195, 203, 204, 218, 220, 224, 226, 236, 249, 261, 264, 271, 330, 332, 525, 526, 567, 568, 580, 581, 609, 610, 613, 614, 615, 617, 620, 623, 636, 636, 655, 655], "ζ = 1/2": [148, 148, 159, 164, 170, 173, 180, 181, 185, 194, 199, 200, 204, 204, 205, 207, 218, 224, 248, 248, 250, 251, 266, 267, 270, 273, 277, 282, 328, 328, 536, 537, 579, 580, 586, 587, 602, 602, 610, 610, 614, 616, 616, 618, 637, 638, 664, 666]}, "(ζ, ζ, 0)": {"ζ = 0": [0, 0, 0, 53, 53, 78, 84, 84, 109, 109, 131, 148, 148, 160, 160, 168, 168, 173, 175, 175, 182, 182, 184, 184, 237, 258, 280, 296, 339, 346, 513, 513, 514, 514, 590, 590, 606, 606, 608, 608, 612, 612, 615, 615, 626, 628, 660, 663], "ζ = 1/3*": [138, 139, 181, 181, 185, 185, 206, 206, 208, 217, 222, 226, 226, 227, 227, 233, 237, 237, 239, 239, 253, 253, 253, 258, 258, 259, 269, 271, 325, 325, 573, 573, 573, 574, 574, 574, 586, 586, 589, 589, 637, 637, 638, 640, 640, 641, 649, 652], "ζ = 1/2": [148, 148, 159, 164, 170, 173, 180, 181, 185, 194, 199, 200, 204, 204, 205, 207, 218, 224, 248, 248, 250, 251, 266, 267, 270, 273, 277, 282, 328, 328, 536, 537, 579, 580, 586, 587, 602, 602, 610, 610, 614, 616, 616, 618, 637, 638, 664, 666]}, "(0, 0, ζ)": {"ζ = 0": [0, 0, 0, 53, 53, 78, 84, 84, 109, 109, 131, 148, 148, 160, 160, 168, 168, 173, 175, 175, 182, 182, 184, 184, 237, 258, 280, 296, 339, 346, 513, 513, 514, 514, 590, 590, 606, 606, 608, 608, 612, 612, 615, 615, 626, 628, 660, 663], "ζ = 1/4*": [17, 17, 25, 47, 47, 68, 89, 89, 106, 106, 140, 150, 150, 158, 158, 168, 170, 170, 174, 174, 183, 183, 185, 185, 240, 255, 283, 294, 340, 345, 514, 514, 514, 514, 590, 590, 606, 606, 608, 608, 613, 613, 615, 615, 627, 628, 661, 663], "ζ = 1/2": [33, 33, 33, 33, 48, 48, 98, 98, 98, 98, 154, 154, 154, 154, 155, 155, 173, 173, 173, 173, 184, 184, 184, 184, 248, 248, 289, 289, 342, 342, 514, 514, 514, 514, 590, 590, 607, 607, 607, 607, 615, 615, 615, 615, 628, 628, 663, 663]}}, "density_of_states": {"bin_width_cm-1": 40, "percent_of_modes": [0, 1, 2, 8, 18, 15, 15, 0, 4, 0, 0, 0, 0, 4, 12, 14, 7]}, "mean_frequency_cm-1": 358, "mean_frequency_by_element_cm-1": {"Nb": 215, "Al": 230, "C": 592}, "debye_temperature_of_the_mean_frequency_K": 687, "widest_gap_cm-1": 167, "branch_groups": [{"branches": 28, "range_cm-1": [0, 296], "kinetic_energy_percent": {"Nb": 83, "Al": 15}}, {"branches": 2, "range_cm-1": [325, 346], "kinetic_energy_percent": {"Al": 88, "Nb": 12}}, {"branches": 18, "range_cm-1": [513, 666], "kinetic_energy_percent": {"C": 97}}], "zero_point_energy_meV_per_atom": 66.6, "vibrational_free_energy_meV_per_atom": {"50 K": 67, "100 K": 66, "200 K": 57, "298 K": 42, "600 K": -42, "1000 K": -209}, "vibrational_entropy_J_per_K_mol_atoms": {"50 K": 0.6, "100 K": 3.8, "200 K": 11.8, "298 K": 18.7, "600 K": 33.7, "1000 K": 45.8}, "isochoric_heat_capacity_J_per_K_mol_atoms": {"50 K": 2.0, "100 K": 7.9, "200 K": 15.2, "298 K": 19.1, "600 K": 23.1, "1000 K": 24.2}, "isochoric_specific_heat_at_298_K_J_per_g_K": 0.351, "mean_on_site_force_constant_N_per_m": {"Nb": 281, "Al": 93, "C": 253}, "rms_displacement_along_one_axis_at_298_K_Å": {"Nb": 0.05, "Al": 0.086, "C": 0.059}, "rms_displacement_along_one_axis_at_0_K_Å": {"Nb": 0.031, "Al": 0.055, "C": 0.05}, "rms_displacement_by_axis_at_298_K_Å": {"Nb": {"c": 0.05, "perpendicular to c": 0.049}, "Al": {"c": 0.06, "perpendicular to c": 0.097}, "C": {"c": 0.06, "perpendicular to c": 0.058}}}, "measured": ["The measured heat capacity is 19.75 J/(K·mol of atoms), at room temperature (Hu et al., Sintering of Ceramics – New Emerging Techniques, 2012).", "A measured heat capacity is at constant pressure, and so tends to lie above one at constant volume. It also includes any share of the spins and of the conduction electrons.", "Measured: heat capacity 158 J/(mol K) (polycrystal, 295 K).", "Measured: heat capacity 158 J/(mol K) (Ti4AlN3 type, ceramic, 298 K)."], "ground_state": {"method": "r²SCAN", "program": "dft", "energy_above_hull_meV_per_atom": 10, "magnetic_order": "none"}, "notes_on_the_results": {"notes": ["The zone's boundary is listed only where a wave doubles the cell. The softest mode there has 87% of its kinetic energy on Nb, and moves the atoms mostly perpendicular to c."]}, "run_times": {"this_property": ["r²SCAN single point (16 atoms, 288 k-points): 8 s on 4 vCPUs (AMD EPYC).", "r²SCAN single point, 65 runs: from 5 s (16 atoms, 1,024 k-points) to 4.4 min (64 atoms, 72 k-points) on 16 vCPUs, summing to 2.0 h.", "phonopy, phonon spectrum and thermal properties from given force constants (16 atoms): 2 s on 4 vCPUs (Intel Xeon).", "phonopy, phonon density of states from given force constants (16 atoms): 2 s on 4 vCPUs (Intel Xeon).", "phonopy, phonon dispersion from given force constants (16 atoms): 2 s on 4 vCPUs (Intel Xeon).", "Together these used 31 vCPU-hours."]}}